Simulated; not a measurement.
{"formula": "CaIr2Zn4", "space_group": "I4/mmm", "property": "electric field gradients and quadrupole couplings", "method": {"name": "r²SCAN", "program": "dft", "known_error": "These runs use's own PAW data, which differ from the ground state's."}, "notes": ["The gradients are for atoms at rest. Vzz is the tensor's principal value of largest size. A coupling is the size of eQVzz/h, for the isotope's tabulated quadrupole moment Q (Stone, IAEA, INDC(NDS)-0833, 2021).", "Spin–orbit coupling is left out, which can move the gradients at and beside Ir. In our tests it moved some heavy elements' by next to nothing, and Bi's in Bi₂Se₃ by over half."], "caution": "Some of these results are doubtful; see the notes after them.", "structure": {"cell": {"a": 6.336, "c": 5.446}, "sites": [["Ca", "2a", 0, 0, 0], ["Ir", "4d", 0, 0.5, 0.25], ["Zn", "8h", 0.3051, 0.3051, 0]], "relaxed_in": "r²SCAN", "starting_structure": "a calculated one from the Alexandria database"}, "values": {"sites": {"Ca": {"Vzz_1e21_V_per_m2": 1.12, "asymmetry": 0.0, "isotope": "43Ca", "quadrupole_coupling_size_MHz": 1.11, "highest_NQR_line_MHz": 0.237}, "Ir": {"Vzz_1e21_V_per_m2": -32.3, "asymmetry": 0.0, "Vzz_axis": "along c (towards a neighbouring Ir)", "isotope": "191Ir", "quadrupole_coupling_size_MHz": 637, "highest_NQR_line_MHz": 318}, "Zn": {"Vzz_1e21_V_per_m2": -8.23, "asymmetry": 0.9, "isotope": "67Zn", "quadrupole_coupling_size_MHz": 24.3, "highest_NQR_line_MHz": 6.53}}}, "ground_state": {"method": "r²SCAN", "program": "dft", "energy_above_hull_meV_per_atom": 61, "magnetic_order": "none"}, "notes_on_the_results": {"notes": ["By Löwdin's projections in the DFT code, Ir's d orbitals hold 8.40 electrons, and dxy + dx²−y² − (dxz + dyz)/2 − dz² is +0.11, with z along the axis of Vzz. These counts move charge from anions to cations, so they compare only between sites with like neighbours, and to about 0.03 electron. A positive imbalance makes Vzz more positive, but uneven p orbitals, which aren't counted, often outweigh it.", "The gradient at Ir is less sure than the known error says.", "At Ca and Zn, a coarser mesh of k-points may change the gradient by up to a quarter, or by 0.04 × 10²¹ V/m² where it is small.", "Where the asymmetry is near 1, Vzz's sign and axis say little."]}, "run_times": {"this_property": ["r²SCAN single point with electric field gradients (7 atoms, 16×16×16 k-mesh): 2.1 min on 4 vCPUs (Intel Xeon).", "r²SCAN single point with electric field gradients on a coarser k-mesh as a check (7 atoms, 12×12×12 k-mesh): 17 s on 4 vCPUs (Intel Xeon).", "r²SCAN single point (7 atoms, 768 k-points): 18 s on 4 vCPUs (AMD EPYC).", "Together these used 11 vCPU-minutes."]}}